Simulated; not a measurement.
{"material": "amorphous Al₅₃Hf₃₆Si₁₁ oxide", "nominal_atomic_percent": {"Al": 19.38, "Hf": 13.16, "O": 63.44, "Si": 4.02}, "how_its_cells_were_made": "The learned potential PET-MAD-S 1.6 cooled 6 melts of about 100 atoms (starting temperature 3900 to 4400 K) at 87 to 96 K/ps, with its pressure corrected to DFT's, to 45% of their starting temperature, and then to 300 K in a few ps. VASP, in r²SCAN+rVV10 without spin, then relaxed each glass's atoms and volume at 0 K. Springs kept the hot anions from pairing. So fast a quench leaves more disorder than a real glass has, and the composition may really crystallise or unmix.", "cell": "Number 6 of 6. One cell's values scatter about the glass's.", "atoms_in_the_cell": {"Al": 18, "Hf": 13, "O": 61, "Si": 4}, "structure": {"method": "A learned potential's quench, last relaxed in r²SCAN+rVV10 by our DFT code.", "cubic_cell_side_angstrom": 10.54, "positions_angstrom": {"Al": [[2.41, 2.89, 6.39], [6.14, 2.73, 8.37], [7.97, 7.39, 0.94], [8.33, 4.39, 6.88], [2.99, 8.3, 3.2], [7.17, 9.04, 4.68], [3.99, 0.03, 9.73], [10.52, 1.75, 7.38], [9.84, 4.13, 2.15], [7.68, 3.36, 0.47], [10.53, 7.22, 2.42], [5.24, 4.19, 5.12], [9.63, 9.59, 7.58], [5.02, 1.59, 5.65], [7.29, 2.53, 3.57], [6.52, 10.45, 7.5], [3.24, 4.05, 9.09], [9.38, 0.37, 4.91]], "Hf": [[10.21, 7.38, 5.69], [2.5, 9.95, 6.88], [3.44, 7.34, 9.65], [7.38, 0.11, 10.26], [7.7, 5.76, 4.19], [5.14, 2.46, 0.78], [2.24, 4.72, 1.83], [5.1, 7.65, 6.3], [5.17, 5.76, 1.85], [5.41, 9.08, 1.66], [6.35, 5.9, 9.27], [0.26, 3.82, 9.31], [10.11, 7.36, 9.46]], "O": [[6.26, 1.61, 7.0], [5.51, 7.04, 0.19], [4.5, 7.54, 2.64], [9.66, 3.29, 7.46], [10.22, 5.52, 8.79], [3.67, 8.27, 7.66], [7.98, 10.05, 8.39], [8.02, 1.22, 4.37], [0.32, 5.55, 1.88], [5.63, 2.52, 4.29], [6.2, 9.47, 6.14], [8.51, 3.97, 3.28], [7.22, 8.94, 0.69], [9.41, 7.83, 7.59], [6.27, 4.44, 0.37], [3.37, 9.82, 2.38], [9.69, 7.79, 0.99], [1.74, 3.21, 4.82], [8.11, 6.6, 9.92], [9.45, 6.89, 3.78], [6.22, 7.03, 7.72], [6.36, 9.57, 3.27], [5.56, 0.01, 8.95], [3.89, 0.3, 5.78], [1.98, 3.98, 10.39], [1.31, 8.06, 3.07], [1.98, 3.74, 7.89], [3.42, 1.23, 0.5], [0.24, 1.01, 4.13], [0.68, 3.15, 2.48], [1.54, 1.39, 6.7], [9.37, 3.75, 0.45], [8.99, 5.75, 5.98], [6.67, 7.34, 4.92], [2.49, 1.54, 2.9], [0.21, 1.64, 9.2], [3.28, 7.92, 4.94], [4.19, 5.52, 8.94], [7.05, 2.18, 9.82], [7.0, 4.3, 5.64], [5.69, 0.46, 0.9], [7.1, 4.23, 8.22], [4.6, 2.87, 9.29], [7.23, 6.46, 2.19], [3.93, 9.04, 0.02], [2.67, 0.09, 8.65], [2.78, 5.6, 3.58], [5.75, 5.05, 3.64], [3.2, 6.15, 0.93], [6.96, 2.5, 1.83], [10.44, 9.6, 9.24], [4.2, 5.72, 5.77], [1.52, 7.32, 9.63], [9.16, 0.62, 0.42], [9.49, 0.59, 6.69], [4.18, 3.1, 6.22], [0.68, 9.13, 6.49], [8.9, 9.18, 5.03], [4.11, 3.82, 1.79], [1.38, 6.31, 5.76], [1.16, 0.16, 0.88]], "Si": [[2.54, 0.5, 1.68], [2.81, 6.29, 5.04], [0.04, 0.35, 10.24], [1.22, 2.18, 3.7]]}}, "density": {"method": "The volume that VASP's r²SCAN+rVV10 gave after the learned potential's quench.", "known_error": "It was 4% from the measured density (root mean square) in 45 oxide glasses and dense films.", "g_per_cm3": 5.52}, "thermal_conductivity": {"method": "Calculated by the harmonic theory of Allen and Feldman, in r²SCAN+rVV10 without spin, by our plane-wave PAW DFT code. That relaxed the cell's atoms again at its volume, to 0.003 eV/Å, and found its force constants by perturbation theory, at 500 eV and Γ. They were interpolated to 4×4×4 wavevectors, with the long-ranged forces of the Born charges. A mode's diffusivity sums its couplings to the others by the heat flux, and we gave that sum's delta function a Gaussian's standard deviation of 1.4 meV, which is four spacings of the lower half of the modes. The modes have Bose–Einstein statistics, and the structure is frozen at every temperature. Anharmonicity, the long free paths of sound waves, any electrons' heat and a film's interfaces are left out.", "known_error": "It usually reads low, and it failed its check on films. For about 55 bulk oxide glasses at room temperature, it gave a median 0.8 of the measured value, and 0.65 to 1.1 for eight in ten. About a quarter of those were measured as diffusivities, which we multiplied by our own heat capacities. For 19 oxide and nitride films the median was 0.8 too, but that range was 0.5 to 1.6, and it predicted the changes between one laboratory's films no better than assuming none. In–Zn and In–Ga–Zn oxides read 0.45 to 0.75, and no oxide of Hf or Zr could be checked. Other temperatures are nearly unchecked, and the cold values can be much lower still, as Si₃N₄'s was at 100 K.", "at_300_k_w_per_m_k": 0.85, "along_x_y_and_z_at_300_k_w_per_m_k": [0.932, 0.817, 0.802], "by_temperature_w_per_m_k": {"100 K": 0.38, "150 K": 0.551, "200 K": 0.68, "250 K": 0.778, "300 K": 0.85, "400 K": 0.946, "500 K": 1.0, "600 K": 1.04}}, "dielectric_response": {"method": "Perturbation theory in r²SCAN+rVV10 by our DFT code, on a shifted 2×2×2 mesh, with the ions' part from the harmonic modes at Γ. One soft mode can dominate that part in a cell.", "known_error": "These weren't themselves checked against measurements. In 356 oxide cells both constants were a median 2% above those of a method in VASP, whose static constant erred by about 25% against measured oxides. That one was 1.6 to 1.8 times too high for five of nine films with much La or Zr, and only 0.4 to 0.6 of the four highest measured constants, those of Nb₂O₅, SrTa₂O₆, LaLuO₃ and a bismuth borate.", "electronic_dielectric_constant": 3.27, "static_dielectric_constant": 10.7, "mean_born_charges_e": {"Al": 2.82, "Hf": 4.72, "O": -2.07, "Si": 3.5}}, "run_times": ["r²SCAN+rVV10 relaxation, perturbation theory with a field and Allen–Feldman sums in our DFT code (96 atoms): 491 s on 16 vCPUs (AMD EPYC)."]}